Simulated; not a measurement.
{"series": "Capture at the (+1/0) level of defects on a site of Zn in zinc-blende ZnSe", "what_changes": "the atom that is put in", "about": "These values are gathered from the members' own records, and the series may have further members that aren't given here. A pair of members is compared in the methods that have both. The methods disagree on it if two put it in opposite orders, each by more than any stated margin, and it's otherwise too close to tell if one is within that margin. Signs are counted likewise. A percentage is null where the mean size is within the margin. Agreement between methods doesn't show that they're right.", "quantities": [{"quantity": "the level above the valence band, in eV", "methods_and_checks": ["DFT, in supercells of 120 to 224 sites, with the screened hybrid HSE06, r²SCAN with 1/ε∞ of exact exchange (DD-r²SCAN), the middle-range hybrid HISS and plain r²SCAN. Each has its own band edges and its own curves, along the line between the two charges' minima. A small v is a vacancy. HSE06's levels passed their lab check, missing 55 measured ones, mostly in Si, Ge and GaN, by 0.13 eV on average (10% of the gap), while HISS's and r²SCAN's failed it. HSE06's differences within a host missed by 0.14 eV, nearly their own mean size, its only three in oxides were about 0.4 eV too shallow, and no gate oxide or silicon nitride was checked."], "members": [{"member": "v_Zn", "note": "Its own record has further notes. It's outside the gap in r²SCAN. The search for starts, in HSE06 or r²SCAN, met a state well under its own lowest v_Zn(+1), at this charge or another, in which the host had rearranged further or another defect had formed. That state wasn't taken as a start.", "HSE06": 0.07, "HISS": 0.24, "r²SCAN": -0.03}, {"member": "Ti_Zn", "HSE06": 1.37, "DD-r²SCAN": 1.45, "HISS": 1.35, "r²SCAN": 1.14}, {"member": "Cr_Zn", "DD-r²SCAN": 0.64, "HISS": 0.32}, {"member": "Fe_Zn", "HISS": 0.09, "r²SCAN": 0.43}, {"member": "Ge_Zn", "HSE06": 1.3, "DD-r²SCAN": 1.46, "HISS": 1.53}, {"member": "Se_Zn", "HSE06": 0.55, "DD-r²SCAN": 0.69, "HISS": 0.66}, {"member": "Sn_Zn", "HSE06": 1.49, "HISS": 1.75, "r²SCAN": 1.12}, {"member": "Au_Zn", "HSE06": 0.13, "DD-r²SCAN": 0.28, "HISS": 0.2, "r²SCAN": 0.05}, {"member": "Pb_Zn", "HSE06": 0.91, "DD-r²SCAN": 1.05, "HISS": 1.12, "r²SCAN": 0.56}]}, {"quantity": "the mean of the two charges' relaxation energies, in eV", "methods_and_checks": ["DFT, in supercells of 120 to 224 sites, with the screened hybrid HSE06, r²SCAN with 1/ε∞ of exact exchange (DD-r²SCAN), the middle-range hybrid HISS and plain r²SCAN. Each has its own band edges and its own curves, along the line between the two charges' minima. A small v is a vacancy. These missed their lab check: 20 in HSE06, mostly in GaN, were too large by 0.17 eV on average (53% of their mean), as an offset and not a factor, though changes within a host were good to 28%."], "members": [{"member": "v_Zn", "note": "Its own record has further notes. HSE06's, DD-r²SCAN's and HISS's rest on an extended curve.", "HSE06": 0.26, "DD-r²SCAN": 0.31, "HISS": 0.42}, {"member": "Ti_Zn", "HSE06": 0.31, "HISS": 0.37, "r²SCAN": 0.27}, {"member": "Cr_Zn", "HSE06": 0.34, "DD-r²SCAN": 0.35, "HISS": 0.39, "r²SCAN": 0.28}, {"member": "Fe_Zn", "HSE06": 0.26, "DD-r²SCAN": 0.26, "r²SCAN": 0.2}, {"member": "Ge_Zn", "HSE06": 0.43, "DD-r²SCAN": 0.45, "HISS": 0.49, "r²SCAN": 0.39}, {"member": "Se_Zn", "DD-r²SCAN": 0.47, "r²SCAN": 0.4}, {"member": "Sn_Zn", "HSE06": 0.42, "DD-r²SCAN": 0.43, "HISS": 0.47, "r²SCAN": 0.37}, {"member": "Au_Zn", "note": "HSE06's, DD-r²SCAN's, HISS's and r²SCAN's rest on an extended curve.", "HSE06": 0.18, "DD-r²SCAN": 0.2, "HISS": 0.23, "r²SCAN": 0.12}, {"member": "Pb_Zn", "HSE06": 0.31, "DD-r²SCAN": 0.32, "HISS": 0.35, "r²SCAN": 0.27}]}, {"quantity": "the classical barrier to capturing an electron, in eV, where the level is in the gap and the curves give one under 2.5", "methods_and_checks": ["DFT, in supercells of 120 to 224 sites, with the screened hybrid HSE06, r²SCAN with 1/ε∞ of exact exchange (DD-r²SCAN), the middle-range hybrid HISS and plain r²SCAN. Each has its own band edges and its own curves, along the line between the two charges' minima. A small v is a vacancy. These missed their lab check: half of 16 in HSE06 were 0.12 to 2.3 eV where the measured activation energy is under 0.09, so a high one doesn't show that the real capture is slow."], "members": [{"member": "v_Zn", "note": "Its own record has further notes. HSE06's is over 2.5."}, {"member": "Ti_Zn"}, {"member": "Cr_Zn", "note": "HSE06's, DD-r²SCAN's and r²SCAN's rest on an extended curve."}, {"member": "Fe_Zn", "note": "HSE06's is over 2.5."}, {"member": "Ge_Zn", "note": "HSE06's, DD-r²SCAN's and HISS's rest on an extended curve."}, {"member": "Se_Zn", "note": "HSE06's, DD-r²SCAN's, HISS's and r²SCAN's rest on an extended curve."}, {"member": "Sn_Zn", "note": "DD-r²SCAN's and HISS's rest on an extended curve."}, {"member": "Au_Zn", "note": "HSE06's is over 2.5."}, {"member": "Pb_Zn", "note": "HSE06's and r²SCAN's rest on an extended curve."}]}, {"quantity": "the classical barrier to capturing a hole, in eV, where the level is in the gap and the curves give one under 2.5", "methods_and_checks": ["DFT, in supercells of 120 to 224 sites, with the screened hybrid HSE06, r²SCAN with 1/ε∞ of exact exchange (DD-r²SCAN), the middle-range hybrid HISS and plain r²SCAN. Each has its own band edges and its own curves, along the line between the two charges' minima. A small v is a vacancy. These missed their lab check: half of 16 in HSE06 were 0.12 to 2.3 eV where the measured activation energy is under 0.09, so a high one doesn't show that the real capture is slow."], "members": [{"member": "v_Zn", "note": "Its own record has further notes. HSE06's, DD-r²SCAN's and HISS's rest on an extended curve.", "HSE06": 0.03, "DD-r²SCAN": 0.0, "HISS": 0.01}, {"member": "Ti_Zn"}, {"member": "Cr_Zn", "note": "HSE06's, DD-r²SCAN's and r²SCAN's rest on an extended curve.", "HSE06": 0.01, "DD-r²SCAN": 0.08, "HISS": 0.0, "r²SCAN": 0.06}, {"member": "Fe_Zn", "HSE06": 0.0, "HISS": 0.04, "r²SCAN": 0.08}, {"member": "Ge_Zn"}, {"member": "Se_Zn", "note": "HISS's rests on an extended curve.", "HSE06": 0.08, "HISS": 0.08, "r²SCAN": 0.0}, {"member": "Sn_Zn"}, {"member": "Au_Zn", "note": "HSE06's, DD-r²SCAN's and HISS's rest on an extended curve.", "HSE06": 0.0, "DD-r²SCAN": 0.01, "HISS": 0.0, "r²SCAN": 0.01}, {"member": "Pb_Zn"}]}]}